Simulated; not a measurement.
{"film": "amorphous SiO₂ of low density", "guest": "Ba", "charge": "+2", "method": "Plane-wave PAW DFT in our DFT code, at Γ, in fixed periodic cells with one added atom of the guest. Many starts were proposed by a learned potential, and r²SCAN found every structure here, with a cutoff of 330 eV, coarse grids and a held total spin. Energies are single points at those structures, with a free spin and the program's search for lower electronic states, in r²SCAN, r²SCAN+rVV10 and PBEsol at 570 eV, and in HSE06 and DD-PBE0 at 510 eV. (The cutoffs are smooth, and the program's warnings quote their upper ends, 10% higher.) Another method may prefer another site, spin or path than r²SCAN's. DD-PBE0 is PBE0 with 1/ε∞ of exact exchange, here 0.51. A full shell with a wide gap was tested for a magnetic state only in r²SCAN. There is no spin–orbit coupling, and no thermal or zero-point term. A cell's highest filled and lowest empty Kohn–Sham levels are given where they lie at the guest, shifted for its images, which can put them outside the gap.", "cells": "The film is modelled by 5 periodic cells, with no surface, which were chosen from 12 for a low energy and a wide gap. Each was built from chosen groups, with no dangling bond, by Wooten, Winer and Weaire's bond switching on our own rough springs, at a chosen 1.8 g/cm³, so its chemistry is assumed, and a deposited film has more defects. The learned potential PET-MAD-S 1.6 then relaxed each, with or without a brief anneal, and kept whichever of 60 or more local disturbances lowered it, and r²SCAN+rVV10 relaxed it to zero stress. This record uses 2 of them.", "check_against_measurements": "This film and charge haven't been checked. In the method's main check, which it missed, singly charged ions' barriers in SiO₂ and As₂Se₃ were about a quarter too low. Six looser comparisons were from 56% too low to 31% too high, and four disputed or doubtful measurements were missed by factors of 2 to 9.", "known_errors": "Cells' barriers scatter by a median 21% of their mean. A missed chain leaves a barrier too high, and a missed site too low. Searched twice as hard from another seed, 11 barriers under 2.8 eV moved by a mean of 7% (37% at worst). Higher ones are usually too high: 11 moved by a mean of 12% (39% at worst), mostly downwards. The RPA, at r²SCAN's structures, differed from 113 full shells' barriers by a mean of 4%, and VASP's r²SCAN from 14 barriers by 1%. In cells four times as large, 9 barriers at charge +1 moved by a mean of 1.4%, and 3 other saddles weren't found again. Real films have rarer and deeper traps, and other defects, than a few small cells do.", "film_alone": {"atoms_in_a_cell": {"Si": 36, "O": 72}, "density_g_per_cm3": 1.97, "r²SCAN_permittivity_at_Γ_as_a_median_of_three_cells": {"static": 3.31, "optical": 1.98}, "gap_at_Γ_eV": {"r²SCAN": 6.48, "r²SCAN+rVV10": 6.36, "PBEsol": 5.73, "HSE06": 7.53, "DD-PBE0": 10.99}}, "definitions": "A cell's barrier is the highest top on the lowest chain of hops found that takes the guest from its lowest site to a site at least 10 Å away, and counts from the lowest site. The search, in r²SCAN, pulled the guest from the low sites in many directions, ran elastic bands between some of them, converged the saddles that mattered, and relaxed to both sides of each. The other methods were run only at the first site and r²SCAN's one or two highest tops, so they can miss their own highest. It's that atom's own barrier, with no field and no other defect. The charge is the whole cell's, and the barrier has no correction for its images. The film's strain energy is that of its atoms as they stand, with the guest taken away, over the untouched film. Its lasting change compares the last site with the first, each emptied and relaxed. Two of the film's atoms count as bonded up to 0.33 Å over their covalent radii's sum, unless both are Si, Ge, B or P and they share two or more N, O or C neighbours. A bond is listed as broken or made only if their distance also changes by over 0.5 Å, and a metal's contacts with metals, Si or Ge aren't listed.", "this_charge's_mean_energy_over_the_stablest_at_mid-gap_eV": {"r²SCAN": 0.0, "HSE06": 0.0}, "mean_barrier_eV": {"r²SCAN": 0.81, "r²SCAN+rVV10": 0.85, "PBEsol": 0.79, "HSE06": 0.77, "DD-PBE0": 0.83}, "methods_spread_percent_of_r²SCAN's": 10, "methods_agree_on_the_cells'_order": true, "rates": {"about": "log₁₀ of the rate a second of such a move, from each method's mean barrier, with an assumed prefactor of 10¹³ a second, no field, and the film and the charge unchanged. An error of 0.2 eV is 1.5 powers of ten at 400 °C.", "100 °C": {"r²SCAN": 2.1, "r²SCAN+rVV10": 1.5, "PBEsol": 2.3, "HSE06": 2.6, "DD-PBE0": 1.8, "r²SCAN's_slowest_and_fastest_cells": [1.0, 3.1]}, "400 °C": {"r²SCAN": 6.9, "r²SCAN+rVV10": 6.6, "PBEsol": 7.1, "HSE06": 7.2, "DD-PBE0": 6.8, "r²SCAN's_slowest_and_fastest_cells": [6.3, 7.5]}}, "by_cell": {"cell 1": {"search": "152 pulls and 5 bands met 25 sites and 13 converged saddles, in 4,109 force calls, until nothing was left to try.", "barrier_eV": {"r²SCAN": 0.89, "r²SCAN+rVV10": 0.94, "PBEsol": 0.87, "HSE06": 0.83, "DD-PBE0": 0.94}, "r²SCAN": {"lowest_site": {"film's_bonds_changed": "none", "neighbours_Å": "O 2.70, O 2.90, O 2.90, O 2.99, O 3.03, O 3.08, O 3.09", "guest's_Bader_charge_e": 1.77, "cell's_moment_μB": 0, "film's_strain_energy_eV": 1.04, "atoms_within_3.6_Å_of_the_guest_xyz": "O 1.99 0.51 1.76; O 1.92 -1.47 -1.60; O 2.24 1.78 -0.49; O -1.93 -0.23 2.27; O -0.74 -2.37 1.75; O 1.51 -2.60 0.65; O -0.49 2.69 1.44; Si -1.02 -1.37 3.01; Si 2.78 1.78 1.06; O 0.40 -0.71 3.42"}, "highest_top": {"distance_from_the_lowest_site_Å": 6.4, "film's_bonds_changed_since_then": "none", "neighbours_Å": "O 2.82, O 2.86, O 2.88, O 3.00", "guest's_Bader_charge_e": 1.81, "cell's_moment_μB": 0, "lowest_empty_level": {"over_the_film's_valence_edge_eV": 3.77, "share_on_the_guest": 0.59}, "film's_strain_energy_eV": 0.99, "atoms_within_3.6_Å_of_the_guest_xyz": "O 1.52 -2.30 0.60; O 1.92 1.83 -1.06; O 2.79 -0.47 -0.52; O 2.38 1.21 1.37; Si 3.03 1.08 -0.12; O 0.85 -1.44 3.00"}, "hops": [{"top_eV": 0.47, "neighbours_at_the_top_Å": "O 2.70, O 2.85, O 3.11, O 3.27, O 3.40", "next_site_eV": 0.09, "neighbours_there_Å": "O 2.75, O 2.79, O 2.84, O 2.85, O 3.12, O 3.25", "guest_moves_Å": 2.8, "film's_largest_move_Å": 0.2}, {"top_eV": 0.89, "neighbours_at_the_top_Å": "O 2.82, O 2.86, O 2.88, O 3.00", "next_site_eV": 0.4, "neighbours_there_Å": "O 2.66, O 2.78, O 2.94, O 3.02, O 3.12", "guest_moves_Å": 5.7, "film's_largest_move_Å": 0.4, "lesser_sites_passed": 3}, {"top_eV": 0.74, "neighbours_at_the_top_Å": "O 2.68, O 2.70, O 2.86, O 3.27", "next_site_eV": 0.53, "neighbours_there_Å": "O 2.62, O 2.67, O 2.75, O 2.84, O 2.87, O 2.94, O 3.01", "guest_moves_Å": 3.4, "film's_largest_move_Å": 0.4}, {"top_eV": 0.74, "neighbours_at_the_top_Å": "O 2.60, O 2.61, O 3.02, O 3.28, O 3.34", "next_site_eV": 0.67, "neighbours_there_Å": "O 2.70, O 2.71, O 2.81, O 2.92, O 3.33", "guest_moves_Å": 2.0, "film's_largest_move_Å": 0.2}], "film's_bonds_changed_at_the_end": "none", "lasting_change_in_the_film_eV": 0.0}}, "cell 2": {"search": "232 pulls and 12 bands met 25 sites and 11 converged saddles, in 4,268 force calls, of which the last 3,636 gained little or nothing.", "barrier_eV": {"r²SCAN": 0.74, "r²SCAN+rVV10": 0.76, "PBEsol": 0.7, "HSE06": 0.71, "DD-PBE0": 0.72}, "r²SCAN": {"lowest_site": {"film's_bonds_changed": "none", "neighbours_Å": "O 2.79, O 2.82, O 2.88, O 2.93, O 2.94, O 3.31", "guest's_Bader_charge_e": 1.79, "cell's_moment_μB": 0, "lowest_empty_level": {"over_the_film's_valence_edge_eV": 4.0, "share_on_the_guest": 0.37}, "film's_strain_energy_eV": 1.04, "atoms_within_3.6_Å_of_the_guest_xyz": "O -1.30 2.47 -0.14; O -0.56 -2.60 -0.93; O -2.24 0.89 1.56; O 1.12 2.61 -0.71; O 2.70 1.06 0.45; O -2.13 -1.13 -2.26; O 1.99 -2.90 -0.44"}, "highest_top": {"distance_from_the_lowest_site_Å": 5.1, "film's_bonds_changed_since_then": "none", "neighbours_Å": "O 2.62, O 2.78, O 2.82, O 3.10", "guest's_Bader_charge_e": 1.8, "cell's_moment_μB": 0, "lowest_empty_level": {"over_the_film's_valence_edge_eV": 3.7, "share_on_the_guest": 0.51}, "film's_strain_energy_eV": 0.99, "atoms_within_3.6_Å_of_the_guest_xyz": "O -1.21 -0.45 -2.28; O 2.07 -1.84 -0.22; O 2.67 0.62 -0.64; O 2.51 -0.27 1.80; Si 3.10 -0.67 0.32; O 0.64 1.22 -3.09"}, "hops": [{"top_eV": 0.69, "neighbours_at_the_top_Å": "O 2.75, O 2.78, O 2.83", "next_site_eV": 0.44, "neighbours_there_Å": "O 2.71, O 2.73, O 2.77, O 2.90, O 3.15", "guest_moves_Å": 4.2, "film's_largest_move_Å": 0.7}, {"top_eV": 0.74, "neighbours_at_the_top_Å": "O 2.62, O 2.78, O 2.82, O 3.10", "next_site_eV": 0.37, "neighbours_there_Å": "O 2.78, O 2.86, O 2.87, O 2.91, O 2.91, O 3.33", "guest_moves_Å": 3.6, "film's_largest_move_Å": 0.2, "lesser_sites_passed": 1}, {"top_eV": 0.59, "neighbours_at_the_top_Å": "O 2.77, O 2.88, O 2.92, O 3.06, O 3.10, O 3.19", "next_site_eV": 0.33, "neighbours_there_Å": "O 2.70, O 2.71, O 2.75, O 2.86, O 2.95", "guest_moves_Å": 3.0, "film's_largest_move_Å": 0.7}, {"top_eV": 0.54, "neighbours_at_the_top_Å": "O 2.57, O 2.62, O 2.71, O 2.88, O 2.90, O 3.18, O 3.27", "next_site_eV": 0.34, "neighbours_there_Å": "O 2.66, O 2.67, O 2.73, O 2.88, O 2.91, O 3.03, O 3.30", "guest_moves_Å": 2.5, "film's_largest_move_Å": 0.4}], "film's_bonds_changed_at_the_end": "none", "lasting_change_in_the_film_eV": 0.0}}}, "run_times": ["further relaxations at one charge, in r²SCAN at the searches' cutoff, in our DFT code, 2 runs (109 atoms): 43 to 57 s each on one H100.", "a stretch of the search for hops, in r²SCAN at the searches' cutoff, in our DFT code, 2 runs (109 atoms): 418 to 450 s each on one H100.", "single points in r²SCAN, with the search for lower states, in our DFT code, 6 runs (108 to 109 atoms): 101 to 417 s each on 8 vCPUs (AMD EPYC 9755).", "single points in r²SCAN, then r²SCAN+rVV10, then PBEsol, with the search for lower states, in our DFT code, 6 runs (109 atoms): 79 to 126 s each on 8 vCPUs (AMD EPYC 9755).", "single points in HSE06, then DD-PBE0, with the search for lower states, in our DFT code, 6 runs (109 atoms): 16 to 31 s each on one H100.", "relaxations of the film with the guest taken out, in r²SCAN at the searches' cutoff, in our DFT code, 2 runs (108 atoms): 111 to 140 s each on 4 vCPUs (AMD EPYC 9755)."]}